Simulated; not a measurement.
{"formula": "K2Pa2S5", "space_group": "Cmce", "property": "band gap", "method": {"name": "HSE06, without phonons or spin–orbit coupling", "program": "dft", "known_error": "We have no test on such magnets, and in our tests on four magnetic dioxides of actinides HSE06 missed the measured gap by 0.3 eV on average."}, "notes": ["The least direct gap is taken within one spin.", "HSE06 with spin–orbit coupling isn't set up here for magnets.", "Spin–orbit coupling, which is left out, splits a partly filled f shell, and may change this gap markedly.", "Coordinates of k are in the reciprocal axes of the conventional cell.", "The remaining notes are on the crystal's structure and ground state.", "Few compounds of Pa have been made, so a missing competing phase is likelier than usual.", "A partly filled 5f shell has several states in r²SCAN, and a calculation can end in one that is up to 0.1 eV per atom above the lowest, with another gap and another ranking of the magnetic orders.", "r²SCAN puts the filled 5f levels of protactinium too high and the empty ones too low, so the real gap may be much wider than r²SCAN's.", "The ground state's two gaps alone don't show whether spin–orbit coupling has inverted the bands.", "r²SCAN+rVV10 can choose the wrong magnetic order, or give one to a crystal that really has none."], "caution": "The crystal's structure or ground state is in some doubt; see the notes after the results.", "values": {"band_gap_eV": 0.74, "gap_type": "indirect, but nearly direct", "valence_top_at": "Γ", "conduction_bottom_at": "zone-boundary point k = (1, 0, 0)", "least_direct_gap_eV": 0.77, "least_direct_gap_at": "Γ", "band_gap_with_spin_orbit_eV": null, "sizes_of_the_largest_moments_within_atomic_spheres_μB": {"Pa": 0.85}}, "structure": {"cell": {"a": 15.268, "b": 7.602, "c": 7.606}, "sites": [["K", "8d", 0.2069, 0, 0], ["Pa", "8f", 0, 0.1594, 0.3405], ["S", "4a", 0, 0, 0], ["S", "16g", 0.114, 0.1468, 0.6465]], "relaxed_in": "r²SCAN+rVV10", "starting_structure": "a calculated one from the Alexandria database"}, "ground_state": {"method": "r²SCAN+rVV10", "program": "dft", "energy_above_hull_meV_per_atom": 0, "band_gap_eV": 0.12, "band_gap_with_spin_orbit_eV": 0.12, "magnetic_order": "ferromagnetic", "kind_of_order_is_decided_in_this_method": false}, "notes_on_the_results": {"notes": ["Both edges belong to the majority spin.", "The remaining notes are on the crystal's structure and ground state.", "The ground state's moments on protactinium are the spins alone, without the orbital moments that spin–orbit coupling brings. The real moments on protactinium, and their order, may be quite different, or they may vanish.", "The magnetic order is undecided, since the lowest states are too close to rank with confidence."]}, "run_times": {"this_property": ["HSE06 single point with band energies, 2 runs (18 atoms, 3×3×3 k-mesh, spin-polarised): 22 min (bands at 7 k-points) and 23 min (bands at 5 k-points) on 16 vCPUs (AMD EPYC).", "HSE06 single point with band energies (18 atoms, 3×3×3 k-mesh, bands at 7 k-points, spin-polarised): 4.8 min on 32 vCPUs (Intel Xeon).", "PBEsol+U single point, 3 runs (18 atoms, 6 k-points, spin-polarised): 38 s to 3.3 min each on 4 vCPUs (Intel Xeon), summing to 4.9 min.", "PBEsol+U search for the lowest filling of the orbitals (18 atoms, 6 k-points, spin-polarised, light settings): 2.7 min on 4 vCPUs (Intel Xeon).", "Together these used 15 vCPU-hours."]}}